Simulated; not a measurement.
{"formula": "Cs2MnO4", "space_group": "Pnma", "property": "relaxed structure and formation energy", "method": {"name": "r²SCAN+U (U = 1.7 eV on Mn)", "program": "dft", "known_error": "On oxides and halides with a U in our tests, it missed measured formation enthalpies by 0.03 eV per atom and volumes by 1% on average."}, "notes": ["The hull is built from a list of measured and predicted phases of these elements, in the same method. Most of those were relaxed by a learned potential and then loosely by DFT, which in a few left the potential's cell as it was.", "The energies of the metals with a U, and of O₂, F₂ and Cl₂, each have a shift that is fitted to measured formation enthalpies.", "A label such as Cs1 counts that element's sites, in the structure's order.", "The formation energy is relative to bcc Cs, Mn's fitted energy and O₂'s fitted energy.", "In our tests on oxides, the gap in r²SCAN with a U missed measured ones by 0.5 eV on average, and was about as often too wide as too narrow.", "r²SCAN+U can choose the wrong magnetic order, or give one to a crystal that really has none."], "caution": "Some of these results are doubtful; see the notes after them.", "structure": {"cell": {"a": 8.427, "b": 6.303, "c": 11.138}, "sites": [["Cs", "4c", 0.0145, 0.25, 0.1938], ["Cs", "4c", 0.3325, 0.25, 0.9099], ["Mn", "4c", 0.2642, 0.25, 0.5807], ["O", "4c", 0.2079, 0.25, 0.4392], ["O", "4c", 0.4583, 0.25, 0.5855], ["O", "8d", 0.1929, 0.0386, 0.6478]], "relaxed_in": "r²SCAN+U (U = 1.7 eV on Mn)", "before_relaxation": {"source": "a measured one from the Crystallography Open Database", "space_group": "Pnma", "cell": {"a": 8.432, "b": 6.29, "c": 11.083}, "sites": [["Cs", "4c", 0.022, 0.25, 0.208], ["Cs", "4c", 0.35, 0.25, 0.884], ["Mn", "4c", 0.263, 0.25, 0.584], ["O", "4c", 0.204, 0.25, 0.441], ["O", "4c", 0.459, 0.25, 0.59], ["O", "8d", 0.193, 0.0346, 0.653]]}}, "values": {"formation_energy_eV_per_atom": -1.705, "energy_above_hull_meV_per_atom": 0, "band_gap_eV": 0.43, "gap_is_direct": true, "least_direct_gap_eV": 0.43, "density_g_per_cm3": 4.32, "volume_Å3_per_atom": 21.13, "magnetic_order": "ferromagnetic", "kind_of_order_is_decided_in_this_method": false, "net_moment_μB_per_formula_unit": 1.0, "dimensions_of_bonding": 3, "is_polar": false, "nearest_neighbours_Å": {"Mn–O": 1.64, "Cs–O": 2.98}, "neighbours": {"Cs1": "9 O at 2.98 to 3.38 Å", "Cs2": "11 O at 3.15 to 3.77 Å and 4 Mn (1 at 3.64, 1 at 3.71 and 2 at 3.77 Å) [2 more O at 4.45 Å]", "Mn": "4 O (3 at 1.64 and 1 at 1.65 Å) [MnO₄ tetrahedron]", "O1": "1 Mn at 1.65 Å and 5 Cs (4 at 2.98 to 3.19 and 1 at 3.58 Å)", "O2": "1 Mn at 1.64 Å and 5 Cs (2 at 3.15, 2 at 3.38 and 1 at 3.77 Å)", "O3": "1 Mn at 1.64 Å and 5 Cs at 3.08 to 3.42 Å"}, "lowest_mixture_of_other_formulas": [{"formula": "Cs3Mn2O8", "space_group": "R-3m", "share_of_atoms": 0.619, "formation_energy_eV_per_atom": -1.571, "structure_is_by_analogy": true}, {"formula": "Cs3MnO4", "space_group": "Pnma", "share_of_atoms": 0.381, "formation_energy_eV_per_atom": -1.795, "structure_is_by_analogy": true}], "energy_above_that_mixture_meV_per_atom": -48}, "measured": ["Measured at an unlisted temperature: a = 8.432 Å, b = 6.290 Å and c = 11.083 Å (Zhurnal Neorganicheskoi Khimii 36, 2210, 1991; COD 1536861). The relaxed volume is 0.6% larger. In the measured cell, the relaxed fractional coordinates put every atom within 0.33 Å of its measured place.", "Measured: volume 20.99 Å³/atom (diffraction)."], "notes_on_the_results": {"notes": ["DFT reaches this structure both by itself and after a learned potential has taken the relaxation's first steps. No distortion of lower symmetry was looked for, except any that an order of spins or orbitals brings, so the crystal may be unstable against one.", "Another state ties with parallel spins, which are shown by convention.", "The lowest orders that were compared lie within 1 meV per magnetic atom of each other, so in this method the crystal would order only below about 10 K, if at all, unless other pairs of spins couple more strongly.", "Another structure of this formula, one from the Materials Project in space group Cmc2_1, lies 34 meV per atom above the crystal.", "The relaxed crystal is itself among the listed phases, one from the Materials Project, and the Materials Project or the COD lists a sample in its space group.", "The magnetic order is undecided, since the lowest states are too close to rank with confidence.", "The gap depends on the order: in r²SCAN+U and on the same k-points, another state, with opposed spins and no net moment, has a gap that is 0.20 eV wider.", "Occupations of the d shells' natural orbitals, out of 1 for each spin, with U = 1.7 eV on Mn: Mn, majority 0.99, 0.54, 0.52 × 2, 0.48 and minority 0.46 × 2, 0.45, 0.41, 0.34.", "The electrons with a U may settle in several states, and this is the lowest that a search found in this cell.", "The band gap is direct, at Γ. Both edges of the gap belong to the majority spin."]}, "run_times": {"relaxation_and_ground_state": ["The learned potential PET-OMat, first guess at the structure, which DFT may not use (28 atoms): 12 s on 4 vCPUs (AMD EPYC).", "r²SCAN+U single point, 7 runs (28 atoms): from 27 s (12 k-points, spin-polarised, light settings) to 1.8 min (16 k-points, spin-polarised) on 4 vCPUs, summing to 8.2 min.", "r²SCAN+U single point, 26 runs (spin-polarised): from 36 s (28 atoms, 36 k-points, light settings) to 4.1 min (56 atoms, 48 k-points) on 16 vCPUs, summing to 36 min.", "r²SCAN+U search for the lowest filling of the orbitals, 3 runs (28 atoms, spin-polarised, light settings): from 51 s to 11 min (both of those: 8 k-points) on 4 vCPUs, summing to 17 min.", "r²SCAN+U relaxation, 2 runs (28 atoms, spin-polarised): 1.9 min (16 k-points, 6 steps) and 2.5 min (36 k-points, 8 steps) on 16 vCPUs (AMD EPYC).", "r²SCAN+U single point with band energies, 2 runs (28 atoms, 96 k-points, spin-polarised): 95 s (bands at 4 k-points) and 2.5 min (bands at 73 k-points) on 16 vCPUs (AMD EPYC).", "Together these used 13 vCPU-hours."]}}